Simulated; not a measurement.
{"formula": "La2SbTe", "space_group": "Pmmn", "property": "optical response and colour of a metal", "method": {"name": "r²SCAN+rVV10", "program": "dft", "known_error": "In our tests on 21 metals, its reflectance near 633 nm missed the measured one by 4 percentage points in the median, but by 19 to 28 in copper, TiN and AuAl₂, and in an earlier test by 38 in VN."}, "notes": ["The spectrum is that of independent particles, without local fields or spin–orbit coupling. The free electrons' damping isn't calculated, but taken as 0.1 eV. The transitions between bands are smeared by 0.1 eV, and their lifetimes, which would smooth peaks and dips, are left out.", "A reflectance is a flat surface's at normal incidence, and the colour is that of its mirror reflection in daylight. They and ε are means over polarisations. The film is free-standing and has that mean ε, and the sunlight is AM1.5G. The sphere is far smaller than the wavelength, and a value for a range is a mean over photon energy.", "r²SCAN+rVV10 misplaces the f levels of La, so the transitions from or to them are unreliable.", "The lowest plasmon is taken as the first energy at which ε₁ rises through zero with an ε₂ under 2, or under 5 if that zero is sharp. The strongest peak of energy loss can lie far higher."], "structure": {"origin_choice": 2, "cell": {"a": 4.595, "b": 6.493, "c": 9.192}, "sites": [["La", "2a", 0.25, 0.25, 0.1184], ["La", "2a", 0.25, 0.25, 0.6318], ["Sb", "2b", 0.25, 0.75, 0.1269], ["Te", "2b", 0.25, 0.75, 0.624]], "relaxed_in": "r²SCAN+rVV10", "starting_structure": "a calculated one from the Alexandria database"}, "values": {"unscreened_plasma_energy_of_free_electrons_eV": 3.81, "least_unscreened_plasma_energy_over_polarisations_eV": 3.63, "polarisation_of_plasmon_and_onset": "none, as they are those of the mean ε", "lowest_plasmon_eV": 1.22, "interband_onset_eV": null, "width_of_clear_window_above_plasmon_eV": 0.23, "reflectance_percent": {"450 nm": 32, "550 nm": 31, "633 nm": 28, "650 nm": 28}, "permittivity_at_633_nm": {"ε1": 8.2, "ε2": 5.2}, "interband_ε2": {"0.5 eV": 2.3, "0.75 eV": 0.61, "1 eV": 0.33, "1.25 eV": 0.43, "1.5 eV": 1.2, "2 eV": 5.2, "3 eV": 8.1, "5 eV": 8.7}, "colour_CIELAB": {"L*": 62, "a*": -2, "b*": -2, "C*": 3}, "sunlight_absorbed_by_an_opaque_piece_percent": 62, "daylight_through_a_10_nm_film_percent": 50, "width_of_hyperbolic_range_eV": 0.0, "absorption_of_a_small_sphere_in_water_um2_per_um3": {"400 to 700 nm": 11, "700 to 1350 nm": 15}, "mean_interband_ε2_from_800_to_2500_nm": 0.73}, "ground_state": {"method": "r²SCAN+rVV10", "program": "dft", "energy_above_hull_meV_per_atom": 0, "magnetic_order": "none"}, "notes_on_the_results": {"notes": ["The free electrons' plasma energy is 3.81 eV (3.8 along a, 4.0 along b and 3.6 along c). With the transitions between bands, the lowest plasmon lies at 1.22 eV, where the mean ε₁ rises through zero and ε₂, with the free electrons' part, is 1.2. By axis, the lowest plasmons are: 1.22 eV along a, 1.22 eV along b and 1.23 eV along c.", "Up to 8 eV, the mean ε₂ of the transitions between bands has a local peak of 9.6 at 3.8 eV. It is already over 1 at 0.3 eV, the lowest energy that is looked at, so no onset is given. But it falls under 1 higher up. Counting only energies below 5 eV, it stays there longest from 0.65 eV, and that stretch ends at 1.45 eV. It stays under 1 from the plasmon up to 1.45 eV, which is a clear window of 0.23 eV.", "Between 0.5 and 5 eV, a small sphere of it in water absorbs with its most prominent peak at 1.09 eV, where its cross-section for each volume is 81 μm² per μm³ and ε is −3.5 + 1.3i for the polarisation that absorbs most. The sphere's plasmon needs ε₁ near −3.5 and a small ε₂.", "From 5.32 eV to 5.78 eV, ε₁ is negative for one polarisation and positive for another, and that is the widest of several such stretches. But to count as hyperbolic it has to be larger in size than ε₂ in both, and no such range is 0.05 eV wide. Within that stretch it comes nearest at 5.48 eV, where ε is 1.3 + 8.4i along a, −0.14 + 8.5i along b and −0.47 + 7.9i along c."]}, "run_times": {"this_property": ["r²SCAN+rVV10 single point with independent-particle optics (8 atoms, 210 k-points, 105-point k-mesh for the optics, 177 bands, k·p interpolation between the k-points): 2.8 min on 4 vCPUs (Intel Xeon)."]}}